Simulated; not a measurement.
{"formula": "HfVTe4", "space_group": "C2/m", "property": "band gap", "method": {"name": "HSE06, without phonons or spin–orbit coupling", "program": "dft", "known_error": "In our tests HSE06 left no gap in two magnets that are measured to have one of about 1 eV or more."}, "notes": ["The calculation keeps the crystal's symmetry, so it could miss a gap that needs orbitals or charges to order, or atoms to pair.", "The remaining notes are on the crystal's structure and ground state.", "r²SCAN+rVV10 can give a metal moments that are too large, or that the real one lacks, and can choose the wrong order."], "caution": "The crystal's structure or ground state is in some doubt; see the notes after the results.", "values": {"band_gap_eV": 0.0}, "structure": {"cell": {"a": 15.016, "b": 3.811, "c": 6.654, "beta": 116.52}, "sites": [["Hf", "2a", 0, 0, 0], ["V", "2d", 0, 0.5, 0.5], ["Te", "4i", 0.1267, 0, 0.7833], ["Te", "4i", 0.369, 0, 0.6937]], "relaxed_in": "r²SCAN+rVV10", "starting_structure": "a guess, made by putting other elements into a structure that a learned potential had relaxed, and scaling its cell"}, "ground_state": {"method": "r²SCAN+rVV10", "program": "dft", "energy_above_hull_meV_per_atom": 71, "band_gap_eV": 0.0, "band_gap_with_spin_orbit_eV": 0.0, "magnetic_order": "antiferromagnetic", "kind_of_order_is_decided_in_this_method": false}, "notes_on_the_results": {"notes": ["The remaining notes are on the crystal's structure and ground state.", "The magnetic order is undecided, since the lowest states are too close to rank with confidence."]}, "run_times": {"this_property": ["HSE06 single point with band energies (12 atoms, 40 k-points, bands at 5 k-points, spin-polarised): 67 s on 16 vCPUs (AMD EPYC).", "HSE06 single point with band energies (12 atoms, 40 k-points, bands at 5 k-points, spin-polarised): 58 s on 32 vCPUs (AMD EPYC).", "PBEsol+U single point, 4 runs (12 atoms, 8 k-points, spin-polarised): 7 to 19 s each on 4 vCPUs (Intel Xeon), summing to 55 s.", "PBEsol+U search for the lowest filling of the orbitals (12 atoms, 8 k-points, spin-polarised, light settings): 37 s on 4 vCPUs (Intel Xeon).", "Together these used 55 vCPU-minutes."]}}